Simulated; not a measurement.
{"material": "amorphous SiO₂/largely crystalline HfO₂ with an oxide layer of 75% Tb and 25% Pr", "family": "dipole layers between amorphous silica and largely crystalline hafnia", "design": {"dopant": "Pr", "codopant": "Tb", "share": 75}, "added_cations_1e14_per_cm2": {"Pr": 1.81, "Tb": 5.44}, "method": "Learned potentials made this structure. NEP89 quenched the two films, and PET-MAD relaxed them, and then, with every mass set to 25 u, melted the middle of the stack at 5000 K, held it at 3200 K for 4.5 ps, cooled it to 1400 K in 9 ps and then to 100 K, and relaxed it. r²SCAN in our DFT code at 500 eV (PAW, Γ point, dipole correction) then relaxed it for up to 12 steps, towards 0.12 eV/Å. Atoms tagged 0 stayed where the potentials put them, and those tagged 2 moved as one body. The undoped stacks' and crystalline oxides' values were calculated beforehand in our DFT code, with the same PAW files. A threshold shift is the vacuum step of a blank, which is the same stack with a layer of HfO₂, less this stack's. The learned potential is poor for open 4f shells, so it melted La in place of Pr, and only the DFT relaxation tells the two apart. There Pr is trivalent, with its 4f electrons held in the core, so their levels are left out of the gap. The learned potential is poor for open 4f shells, so it melted Y in place of Tb, and only the DFT relaxation tells the two apart. There Tb is trivalent, with its 4f electrons held in the core, so their levels are left out of the gap.", "check_against_measurements": "This method missed its check: for six elements, differences between mean shifts were 0.32 V off, where 0.25 was allowed and predicting no change gives 0.44. That supports a large change's direction, and not its size. The other quantities are unchecked. No measured shift was compared for Pr. No measured shift was compared for Tb.", "limits": "There is no silicon channel, gate metal or fixed charge, and the layer was put at the interface by hand. The potentials have no explicit long-range electrostatics. PET-MAD's energies favour large dipoles more than r²SCAN's do, so it probably exaggerates differences between layers. The slab's free faces can set its gap. The melt's height is fixed by an assumed volume for each oxide, which the added thickness mostly repeats.", "note": "This is one small glass. Its step scatters from glass to glass by 0.6 to 1.2 V, depending on the layer, so only the mean of many is a prediction. A state's shares are as our DFT code divides it among the atoms, and another division would give other shares.", "caution": "Some of these results are doubtful; see the notes after them.", "zero_of_the_shifts": "The blank only adds HfO₂ to HfO₂, which should shift nothing, yet its vacuum step lies 0.26 ± 0.05 V from that of the stack with no layer, for an unknown cause. So the zero of these shifts is unsure by about that much, and those from the blank were mostly more negative than the measured ones.", "threshold_shift_of_all_cells_V": {"mean": -0.464, "standard_error": 0.074, "cells": 128, "mean_from_the_stack_with_no_layer": -0.199}, "r2SCAN": {"vacuum_step_hafnia_less_silica_eV": -1.537, "slab_gap_eV": 3.847, "highest_filled_state_shares": {"O": 0.95, "Si": 0.02, "Hf": 0.0, "Pr": 0.0, "Tb": 0.02}, "lowest_empty_state_shares": {"O": 0.47, "Si": 0.01, "Hf": 0.25, "Pr": 0.17, "Tb": 0.1}, "threshold_shift_V": 0.99, "largest_force_left_eV_per_angstrom": 0.117, "dopants": {"Pr": {"effective_coordination_number": 6.09, "oxygen_bond_angstrom": 2.45, "share_of_its_oxygens_on_Si": 0.25, "share_of_its_oxygens_on_Hf": 0.83}, "Tb": {"effective_coordination_number": 4.76, "oxygen_bond_angstrom": 2.256, "share_of_its_oxygens_on_Si": 0.64, "share_of_its_oxygens_on_Hf": 0.45}}, "Si_O_Si_bridges": 39, "oxygens_on_one_Si": 18, "O_O_bonds": 0}, "structure_from_the_learned_potentials": {"cell_angstrom": [10.5, 10.5, 29.0], "elements": "O O Si Si O O O O O Si O O O Si Si Si O O Si O Si O O Si O Si O Si O O O O O O O Si Si O Si O Si Si Si O O O Si Si O Si O O O O Si O O Si O O O O O O Si O O O O O Si O Hf O O O O Hf Hf Hf O O O O O Hf O Hf O Hf O O O O Hf Hf O O Hf O O O Hf Hf Hf O O O O Hf O O Hf O O Hf Hf O O O O O O O O Hf O Hf O O O O Hf O O O Hf Hf O Hf O O Hf O O O O O Pr Tb O Tb O O Pr O O Tb O Tb O Tb Tb O", "tags": "01011100010100111110101100111011011000000010000101000001101110110101001122121222111121212111222212121112122211222112112212211112111212212221121211111111111111111111", "positions_angstrom": [[4.548, 9.423, 6.101], [9.915, 3.466, 9.153], [1.286, 8.733, 8.71], [0.76, 2.636, 9.524], [4.88, 9.847, 12.543], [3.475, 0.764, 10.273], [8.358, 1.677, 8.271], [8.595, 7.397, 7.564], [8.01, 4.345, 7.376], [4.825, 6.306, 10.1], [7.079, 8.586, 5.611], [0.896, 1.536, 10.755], [4.397, 6.359, 8.488], [4.321, 5.8, 6.991], [5.752, 8.531, 12.254], [5.422, 3.68, 14.509], [9.022, 8.821, 9.936], [6.263, 5.606, 10.107], [0.547, 6.3, 14.673], [0.946, 1.65, 8.253], [9.336, 7.451, 9.058], [2.76, 8.645, 8.022], [5.954, 1.256, 9.521], [3.661, 3.53, 17.044], [8.089, 6.135, 5.385], [7.242, 4.876, 6.032], [7.221, 8.887, 11.791], [4.436, 1.822, 9.537], [7.706, 6.216, 12.268], [6.336, 0.711, 5.129], [4.956, 7.62, 11.126], [3.593, 5.535, 10.858], [6.229, 2.314, 7.168], [1.547, 5.879, 13.454], [2.746, 3.324, 12.235], [0.662, 1.818, 6.642], [0.393, 9.435, 6.035], [3.767, 2.085, 8.103], [6.037, 2.273, 5.571], [2.039, 2.406, 6.066], [8.977, 3.139, 7.84], [6.831, 1.205, 8.169], [2.034, 0.333, 10.834], [0.237, 0.528, 5.736], [6.647, 10.227, 7.548], [4.456, 2.57, 5.43], [3.451, 2.866, 6.686], [8.714, 9.459, 11.459], [1.895, 8.942, 5.593], [3.147, 3.975, 10.845], [9.952, 2.892, 6.557], [6.951, 3.549, 5.059], [3.434, 4.455, 6.968], [9.718, 8.455, 5.442], [8.378, 7.651, 5.977], [3.745, 2.132, 17.889], [1.927, 3.729, 9.777], [3.227, 8.516, 6.448], [8.62, 0.592, 11.712], [4.252, 7.552, 16.183], [2.235, 0.037, 12.41], [3.613, 6.975, 6.121], [3.882, 0.013, 19.552], [4.49, 3.21, 10.329], [6.135, 9.835, 6.051], [8.813, 6.162, 9.86], [0.512, 7.299, 8.887], [9.838, 9.044, 12.531], [0.296, 9.447, 7.648], [5.799, 5.492, 6.425], [7.722, 5.46, 10.85], [1.476, 9.526, 10.088], [1.396, 0.11, 22.411], [5.23, 8.864, 21.932], [0.74, 7.123, 20.121], [0.027, 0.114, 23.884], [6.592, 1.855, 18.402], [9.232, 1.86, 23.511], [1.395, 7.11, 22.41], [9.232, 8.858, 23.514], [2.261, 3.578, 16.167], [6.206, 5.264, 18.246], [5.771, 7.814, 13.822], [7.279, 7.324, 16.303], [5.276, 7.113, 23.89], [5.774, 8.799, 15.936], [8.087, 0.11, 23.939], [4.821, 5.129, 19.814], [2.507, 1.86, 22.127], [10.351, 5.202, 19.88], [3.654, 4.867, 17.981], [6.41, 3.699, 20.297], [0.028, 7.113, 23.884], [8.087, 3.611, 23.938], [3.98, 8.859, 23.515], [6.644, 7.11, 22.416], [5.198, 2.282, 13.67], [10.48, 5.366, 21.927], [3.935, 0.722, 13.63], [7.755, 1.86, 22.128], [8.73, 3.54, 16.95], [9.225, 0.394, 19.306], [7.251, 7.024, 18.404], [1.395, 3.61, 22.41], [4.897, 8.857, 19.914], [8.087, 7.109, 23.941], [5.276, 0.112, 23.889], [7.756, 5.361, 22.127], [0.229, 10.256, 15.485], [4.857, 1.805, 19.708], [7.758, 8.86, 22.128], [5.276, 3.612, 23.89], [3.979, 5.36, 23.516], [0.679, 5.239, 18.036], [0.684, 2.009, 17.856], [3.98, 1.859, 23.517], [7.567, 3.729, 18.552], [3.886, 7.104, 19.647], [10.481, 8.865, 21.927], [5.229, 5.365, 21.933], [0.865, 8.946, 17.917], [0.027, 3.612, 23.882], [2.835, 3.611, 23.938], [8.707, 8.53, 18.574], [1.115, 3.634, 20.32], [0.123, 1.88, 19.803], [4.441, 10.254, 15.325], [6.645, 0.109, 22.417], [5.932, 8.87, 18.111], [7.557, 10.019, 16.458], [6.405, 10.458, 20.242], [2.835, 0.11, 23.939], [10.441, 9.037, 19.677], [10.48, 1.865, 21.925], [2.509, 8.861, 22.124], [1.106, 0.109, 20.281], [9.232, 5.36, 23.512], [6.644, 3.611, 22.416], [5.229, 1.866, 21.932], [0.17, 3.741, 16.903], [1.604, 7.13, 15.6], [2.834, 7.11, 23.937], [7.458, 10.497, 18.45], [2.507, 5.361, 22.126], [3.897, 3.461, 20.19], [8.006, 3.9, 11.109], [4.983, 3.454, 16.074], [4.536, 4.977, 14.076], [2.412, 6.921, 17.808], [9.523, 8.761, 16.304], [8.632, 5.718, 18.967], [0.21, 0.326, 13.38], [6.44, 7.236, 20.248], [0.088, 4.8, 15.191], [2.132, 0.477, 16.751], [2.272, 1.401, 14.581], [9.631, 7.1, 14.73], [8.094, 2.523, 12.619], [7.006, 4.008, 14.276], [1.512, 3.487, 13.896], [9.194, 3.353, 19.692], [3.54, 6.794, 14.188], [7.572, 6.172, 14.298], [10.095, 2.453, 13.505]]}, "structure_after_r2SCAN": {"cell_angstrom": [10.5, 10.5, 29.0], "elements": "O O Si Si O O O O O Si O O O Si Si Si O O Si O Si O O Si O Si O Si O O O O O O O Si Si O Si O Si Si Si O O O Si Si O Si O O O O Si O O Si O O O O O O Si O O O O O Si O Hf O O O O Hf Hf Hf O O O O O Hf O Hf O Hf O O O O Hf Hf O O Hf O O O Hf Hf Hf O O O O Hf O O Hf O O Hf Hf O O O O O O O O Hf O Hf O O O O Hf O O O Hf Hf O Hf O O Hf O O O O O Pr Tb O Tb O O Pr O O Tb O Tb O Tb Tb O", "tags": "01011100010100111110101100111011011000000010000101000001101110110101001122121222111121212111222212121112122211222112112212211112111212212221121211111111111111111111", "positions_angstrom": [[4.548, 9.423, 6.101], [9.929, 3.493, 9.129], [1.286, 8.733, 8.71], [0.767, 2.677, 9.49], [4.813, 9.988, 12.472], [3.422, 0.837, 10.294], [8.358, 1.677, 8.271], [8.595, 7.397, 7.564], [8.01, 4.345, 7.376], [4.783, 6.386, 10.067], [7.079, 8.586, 5.611], [0.87, 1.619, 10.775], [4.397, 6.359, 8.488], [4.321, 5.8, 6.991], [5.497, 8.59, 12.124], [5.08, 3.554, 14.188], [8.861, 8.647, 9.911], [6.221, 5.716, 10.175], [-0.089, 6.2, 14.203], [0.946, 1.65, 8.253], [9.325, 7.338, 9.04], [2.76, 8.645, 8.022], [5.932, 1.28, 9.523], [2.989, 3.426, 16.548], [8.089, 6.135, 5.385], [7.242, 4.876, 6.032], [7.066, 8.638, 11.851], [4.418, 1.866, 9.548], [7.889, 5.88, 12.204], [6.336, 0.711, 5.129], [4.757, 7.819, 10.874], [3.563, 5.622, 10.88], [6.229, 2.314, 7.168], [0.925, 5.735, 12.992], [2.652, 3.54, 12.256], [0.662, 1.818, 6.642], [0.393, 9.435, 6.035], [3.767, 2.085, 8.103], [6.037, 2.273, 5.571], [2.039, 2.406, 6.066], [8.977, 3.139, 7.84], [6.831, 1.205, 8.169], [1.972, 0.367, 10.784], [0.237, 0.528, 5.736], [6.647, 10.227, 7.548], [4.456, 2.57, 5.43], [3.451, 2.866, 6.686], [8.548, 9.205, 11.435], [1.895, 8.942, 5.593], [3.121, 4.052, 10.836], [9.952, 2.892, 6.557], [6.951, 3.549, 5.059], [3.434, 4.455, 6.968], [9.718, 8.455, 5.442], [8.378, 7.651, 5.977], [3.036, 2.025, 17.378], [1.94, 3.765, 9.732], [3.227, 8.516, 6.448], [8.448, 0.334, 11.654], [3.592, 7.331, 15.752], [2.079, -0.091, 12.317], [3.613, 6.975, 6.121], [3.12, -0.192, 18.886], [4.459, 3.259, 10.344], [6.135, 9.835, 6.051], [8.816, 5.984, 9.743], [0.512, 7.299, 8.887], [9.719, 8.787, 12.442], [0.296, 9.447, 7.648], [5.799, 5.492, 6.425], [7.712, 5.287, 10.732], [1.387, 9.588, 10.041], [0.558, -0.124, 21.952], [4.392, 8.63, 21.473], [0.003, 6.875, 19.696], [-0.811, -0.12, 23.425], [5.865, 1.651, 17.953], [8.395, 1.626, 23.053], [0.557, 6.876, 21.951], [8.395, 8.624, 23.055], [1.635, 3.669, 15.652], [5.503, 5.054, 17.812], [5.271, 7.718, 13.554], [6.644, 7.122, 15.99], [4.438, 6.879, 23.431], [5.136, 8.559, 15.578], [7.249, -0.124, 23.481], [4.074, 4.958, 19.342], [1.67, 1.626, 21.669], [9.623, 4.958, 19.417], [2.984, 4.714, 17.54], [5.609, 3.441, 19.838], [-0.81, 6.879, 23.426], [7.249, 3.376, 23.48], [3.142, 8.625, 23.056], [5.806, 6.876, 21.957], [4.851, 2.189, 13.328], [9.642, 5.132, 21.468], [3.571, 0.671, 13.569], [6.918, 1.626, 21.669], [8.055, 3.354, 16.579], [8.508, 0.191, 18.779], [6.549, 6.812, 18.022], [0.557, 3.376, 21.952], [4.108, 8.658, 19.437], [7.249, 6.875, 23.482], [4.438, -0.122, 23.43], [6.918, 5.127, 21.668], [-0.302, 10.155, 15.247], [4.112, 1.644, 19.225], [6.92, 8.625, 21.669], [4.438, 3.378, 23.432], [3.142, 5.126, 23.058], [-0.086, 5.0, 17.55], [0.048, 1.869, 17.404], [3.142, 1.625, 23.058], [6.852, 3.524, 18.148], [3.101, 6.933, 19.153], [9.643, 8.63, 21.469], [4.392, 5.131, 21.474], [0.209, 8.683, 17.529], [-0.811, 3.377, 23.424], [1.997, 3.377, 23.48], [7.998, 8.304, 18.23], [0.367, 3.399, 19.87], [-0.625, 1.67, 19.314], [3.84, 10.115, 15.22], [5.807, -0.125, 21.958], [5.252, 8.636, 17.72], [6.884, 9.837, 16.07], [5.593, 10.261, 19.806], [1.997, -0.124, 23.48], [9.726, 8.789, 19.249], [9.642, 1.631, 21.467], [1.671, 8.626, 21.665], [0.345, -0.103, 19.834], [8.394, 5.126, 23.054], [5.806, 3.376, 21.957], [4.391, 1.631, 21.474], [-0.535, 3.532, 16.344], [1.056, 6.945, 15.104], [1.996, 6.876, 23.479], [6.712, 10.299, 18.033], [1.67, 5.126, 21.667], [3.138, 3.272, 19.705], [7.786, 3.677, 10.804], [4.338, 3.334, 15.626], [4.597, 5.047, 13.748], [1.641, 6.652, 17.322], [8.883, 8.659, 15.942], [7.882, 5.477, 18.611], [-0.081, 0.202, 13.188], [5.606, 6.978, 19.82], [-0.602, 4.697, 14.697], [1.594, 0.229, 16.55], [1.823, 1.349, 14.374], [9.028, 7.018, 14.485], [7.64, 2.3, 12.39], [6.702, 3.694, 14.102], [0.929, 3.404, 13.485], [8.432, 3.115, 19.325], [3.011, 6.517, 13.752], [6.98, 5.913, 14.06], [9.582, 2.258, 13.364]]}, "notes_on_the_results": {"known_limit": "Where our DFT code holds a lanthanide's 4f shell in the core, it uses pslibrary's PAW files with an added f projector. That projector was set by agreement with VASP, so a repeat in VASP isn't wholly independent. "}, "run_times": ["melt and quench of 2 cells with the learned potential PET-MAD, 64 runs (164 atoms): 2,642 to 5,636 s each on 4 vCPUs (AMD EPYC, Intel Xeon).", "r²SCAN relaxation in our DFT code, 128 runs (164 atoms): 145 to 1,518 s each on 16 vCPUs (AMD EPYC, Intel Xeon).", "HSE06 single point in our DFT code, 4 runs (164 atoms): 459 to 726 s each on 16 vCPUs (AMD EPYC)."]}